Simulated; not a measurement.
{"formula": "La2CoRuGe2", "space_group": "P-4m2", "property": "plasma frequency and Fermi velocity", "method": {"name": "r²SCAN", "program": "The DFT code and BoltzTraP2 26.3.1", "known_error": "In our tests on 28 metals, its plasma frequencies missed the measured ones by 13% in the median and were mostly too high, most of all in the magnets Fe and FeSn, at 1.7 and 2.6 times the measured."}, "notes": ["BoltzTraP2 interpolated the bands from 147 irreducible k-points. The sums over the Fermi surface are at 300 K, without spin–orbit coupling, averaged over magnetic domains. The plasma frequency is Drude's, unscreened. All electrons are taken to have one mean free path λ, which isn't calculated. Correlations that make electrons heavier are left out.", "These are the figures of the magnetic order that is given, and can change much with that order.", "The remaining notes are on the crystal's structure and ground state.", "r²SCAN puts the magnetic metals Cr, Fe and Co too low in energy beside many of their compounds, so one that has been made can seem unstable, most of all where that element is among its competing phases."], "caution": "The crystal's structure or ground state is in some doubt; see the notes after the results.", "structure": {"cell": {"a": 4.212, "c": 7.21}, "sites": [["La", "2g", 0, 0.5, 0.3079], ["Co", "1a", 0, 0, 0], ["Ru", "1b", 0.5, 0.5, 0], ["Ge", "2g", 0, 0.5, 0.8204]], "relaxed_in": "r²SCAN", "starting_structure": "a calculated one from the Open Quantum Materials Database"}, "values": {"plasma_frequency_eV": 2.28, "rms_fermi_velocity_1e5_m_per_s": 2.91, "resistivity_times_mean_free_path_1e-16_ohm_m2": 31.4, "lowest_plasma_frequency_eV": 2.11, "highest_plasma_frequency_eV": 2.6, "resistivity_times_mean_free_path_along_best_axis_1e-16_ohm_m2": 27.0, "resistivity_times_mean_free_path_along_worst_axis_1e-16_ohm_m2": 34.2}, "ground_state": {"method": "r²SCAN", "program": "dft", "energy_above_hull_meV_per_atom": 66, "magnetic_order": "antiferromagnetic", "kind_of_order_is_decided_in_this_method": false}, "notes_on_the_results": {"notes": ["The plasma frequency is 2.11 eV in the ab plane and 2.60 along c, with a root mean square of 2.28. On their own k-mesh, these sums have 0.50 states per eV and atom at the Fermi level.", "The resistivity times λ is 34.2 × 10⁻¹⁶ Ω m² in the ab plane and 27.0 along c, with a harmonic mean of 31.4.", "The remaining notes are on the crystal's structure and ground state.", "The magnetic order is undecided, since the lowest states are too close to rank with confidence. Only some starts reach its moments, and DFT often gives such a metal moments that the real one lacks, so this one's may not be real."]}, "run_times": {"this_property": ["r²SCAN single point with band energies, 3 runs (12 atoms, 432 k-points, spin-polarised): from 70 s (bands at 63 k-points) to 2.8 min (bands at 320 k-points) on 16 vCPUs (AMD EPYC), summing to 5.8 min.", "BoltzTraP2, band interpolation and Boltzmann transport, 2 runs (12 atoms, 12 bands): 4 s (63 irreducible k-points) and 5 s (147 irreducible k-points) on 4 vCPUs (Intel Xeon).", "Together these used 93 vCPU-minutes."]}}